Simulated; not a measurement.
{"formula": "LaCu3Zn", "space_group": "I4mm", "property": "optical response and colour of a metal", "method": {"name": "r²SCAN", "program": "dft", "known_error": "In our tests on 21 metals, its reflectance near 633 nm missed the measured one by 4 percentage points in the median, but by 19 to 28 in copper, TiN and AuAl₂, and in an earlier test by 38 in VN."}, "notes": ["The spectrum is that of independent particles, without local fields or spin–orbit coupling. The free electrons' damping isn't calculated, but taken as 0.1 eV. The transitions between bands are smeared by 0.1 eV, and their lifetimes, which would smooth peaks and dips, are left out.", "A reflectance is a flat surface's at normal incidence, and the colour is that of its mirror reflection in daylight. They and ε are means over polarisations. The film is free-standing and has that mean ε, and the sunlight is AM1.5G. The sphere is far smaller than the wavelength, and a value for a range is a mean over photon energy.", "r²SCAN puts the filled d bands of Cu too high, so any transitions from them begin too low, in a true metal by some tenths of an eV. r²SCAN misplaces the f levels of La, so the transitions from or to them are unreliable.", "The lowest plasmon is taken as the first energy at which ε₁ rises through zero with an ε₂ under 2, or under 5 if that zero is sharp. The strongest peak of energy loss can lie far higher. Over 8 eV ε₁ often grazes zero, so the plasmon can be many eV wide, and another zero could have counted. Its energy hasn't been tested against measurement."], "values": {"unscreened_plasma_energy_of_free_electrons_eV": 4.26, "least_unscreened_plasma_energy_over_polarisations_eV": 3.94, "polarisation_of_plasmon_and_onset": "across c", "lowest_plasmon_eV": 11.9, "interband_onset_eV": null, "reflectance_percent": {"450 nm": 50, "550 nm": 62, "633 nm": 70, "650 nm": 71}, "permittivity_at_633_nm": {"ε1": -12, "ε2": 13}, "interband_ε2": {"0.5 eV": 92, "0.75 eV": 73, "1 eV": 46, "1.25 eV": 32, "1.5 eV": 24, "2 eV": 12, "3 eV": 9.8, "5 eV": 6.3}, "plasmonic_quality_−ε1/ε2_at_633_nm": 0.94, "colour_CIELAB": {"L*": 83, "a*": 2, "b*": 11, "C*": 11}, "sunlight_absorbed_by_an_opaque_piece_percent": 32, "daylight_through_a_10_nm_film_percent": 35, "width_of_hyperbolic_range_eV": 0.0, "absorption_of_a_small_sphere_in_water_um2_per_um3": {"400 to 700 nm": 23, "700 to 1350 nm": 3.9}, "mean_interband_ε2_from_800_to_2500_nm": 51}, "structure": {"cell": {"a": 4.4, "c": 9.1}, "sites": [["La", "2a", 0, 0, 0], ["Cu", "2a", 0, 0, 0.3662], ["Cu", "4b", 0, 0.5, 0.2529], ["Zn", "2a", 0, 0, 0.6322]], "relaxed_in": "r²SCAN", "starting_structure": "a calculated one from the Alexandria database"}, "ground_state": {"method": "r²SCAN", "program": "dft", "energy_above_hull_meV_per_atom": 54, "magnetic_order": "none"}, "notes_on_the_results": {"notes": ["The free electrons' plasma energy is 4.26 eV (4.4 across c and 3.9 along c). The plasmon is given for light polarised across c, where the crystal conducts best. With the transitions between bands, the lowest plasmon lies at 11.90 eV, where that polarisation's ε₁ rises through zero and ε₂, with the free electrons' part, is 0.68.", "For light polarised across c, the ε₂ of the transitions between bands is already over 1 at 0.3 eV, the lowest energy that is looked at, so no onset is given. A clear window, in which it stays under 1 just above the plasmon, is looked for only where the plasmon lies under 5 eV.", "At 633 nm, depending on the polarisation, it reflects 68% across c and 72% along c, a contrast of 4 points.", "The absorption of a small sphere of it in water has no strong, clear peak between 0.5 and 5 eV, but rises to 82 μm² per μm³ by 5 eV. The sphere's plasmon needs ε₁ near −3.5 and a small ε₂.", "From 2.58 eV to 3.09 eV, ε₁ is negative for one polarisation and positive for another. But to count as hyperbolic it has to be larger in size than ε₂ in both, and no such range is 0.05 eV wide. Within that stretch it comes nearest at 2.88 eV, where ε is −5.2 + 8.8i across c and 2.4 + 12i along c."]}, "run_times": {"this_property": ["r²SCAN single point with independent-particle optics (5 atoms, 800 k-points, 400-point k-mesh for the optics, 80 bands, k·p interpolation between the k-points): 49 s on 4 vCPUs (AMD EPYC)."]}}